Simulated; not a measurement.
{"formula": "La4Mg3Co", "space_group": "P4/mmm", "property": "electric field gradients and quadrupole couplings", "method": {"name": "r²SCAN", "program": "dft", "known_error": "These runs use the DFT code's usual PAW data, as the ground state did."}, "notes": ["The gradients are for atoms at rest. Vzz is the tensor's principal value of largest size. A coupling is the size of eQVzz/h, for the isotope's tabulated quadrupole moment Q (Stone, IAEA, INDC(NDS)-0833, 2021). A site's number counts its element's sites in the structure's order.", "The gradients are those of the magnetic state, whose order, uneven filling of the orbitals or slight distortion can give a site a gradient or an asymmetry that the structure's symmetry forbids. Where it makes a site's atoms differ, the largest is given. An NQR line leaves out the hyperfine field of that order, which would split it.", "The remaining notes are on the crystal's structure and ground state.", "r²SCAN puts the magnetic metals Cr, Fe and Co too low in energy beside many of their compounds, so one that has been made can seem unstable, most of all where that element is among its competing phases.", "r²SCAN can give a metal moments that are too large, or that the real one lacks, and can choose the wrong order."], "caution": "Some of these results are doubtful; see the notes after them.", "values": {"sites": {"La1": {"Vzz_1e21_V_per_m2": -6.42, "asymmetry": 0.0, "isotope": "139La", "quadrupole_coupling_size_MHz": 32.0, "highest_NQR_line_MHz": 6.86}, "La2": {"Vzz_1e21_V_per_m2": 1.72, "asymmetry": 0.0, "isotope": "139La", "quadrupole_coupling_size_MHz": 8.57, "highest_NQR_line_MHz": 1.84}, "Mg1": {"Vzz_1e21_V_per_m2": 0.08, "asymmetry": 0.0, "isotope": "25Mg", "quadrupole_coupling_size_MHz": 0.402, "highest_NQR_line_MHz": 0.12}, "Mg2": {"Vzz_1e21_V_per_m2": 0.07, "asymmetry": 0.0, "isotope": "25Mg", "quadrupole_coupling_size_MHz": 0.32, "highest_NQR_line_MHz": 0.096}, "Co": {"Vzz_1e21_V_per_m2": -1.21, "asymmetry": 0.0, "Vzz_axis": "along c", "isotope": "59Co", "quadrupole_coupling_size_MHz": 12.2, "highest_NQR_line_MHz": 2.62}}}, "structure": {"cell": {"a": 3.754, "c": 16.697}, "sites": [["La", "2g", 0, 0, 0.1314], ["La", "2g", 0, 0, 0.4001], ["Mg", "1c", 0.5, 0.5, 0], ["Mg", "2h", 0.5, 0.5, 0.2621], ["Co", "1d", 0.5, 0.5, 0.5]], "relaxed_in": "r²SCAN", "starting_structure": "a guess, made by putting other elements into a known structure and scaling its cell"}, "ground_state": {"method": "r²SCAN", "program": "dft", "energy_above_hull_meV_per_atom": 41, "magnetic_order": "ferromagnetic", "kind_of_order_is_decided_in_this_method": false}, "notes_on_the_results": {"notes": ["At La1, La2, Mg1 and Mg2, a coarser mesh of k-points may change the gradient by up to a quarter, or by 0.04 × 10²¹ V/m² where it is small.", "The remaining notes are on the crystal's structure and ground state.", "The magnetic order is undecided, since the lowest states are too close to rank with confidence."]}, "run_times": {"this_property": ["r²SCAN single point with electric field gradients (8 atoms, 1,734 k-points, spin-polarised): 12 min on 4 vCPUs (Intel Xeon).", "r²SCAN single point with electric field gradients on a coarser k-mesh as a check (8 atoms, 864 k-points, spin-polarised): 5.1 min on 4 vCPUs (Intel Xeon).", "Together these used 69 vCPU-minutes."]}}